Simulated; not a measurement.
{"subject": "A step of wet etching: the Ge–H bond of Ge(SiH₃)F₂–H, attacked in water by peracetic acid, as an oxidant, with 3 further water molecules", "context": "The cluster is a free molecule that stands for one site of SiGe, with no lattice to hold it. The etchant is met in mixtures of HF, H₂O₂ and acetic acid. Clusters and etchants are crossed systematically, so this needn't be a workable etch, and one step's rate isn't a film's etch rate.", "cluster_smiles": "[F][Ge:1]([F])([SiH3])[H:2]", "etchant_smiles": "[OH:3][O:4]C(C)=O", "numbered_atoms": "1 is the centre, 2 leaves it, and 3 or an atom like it attacks, and parts from 4. Protons on N, O, S and halogens are free to move, so the names are of the starting forms.", "total_charge": 0, "method": {"search": "A learned potential (OrbMol-v2), with a correction for the solvent that we fitted to DFT, searched at random for the complexes, intermediates and saddles, with protons passing directly or by way of the other molecules. It kept only paths on which the named etchant breaks the named bond, though a water may bind the centre too, and which leave the cluster's other bonds whole. So an attack by another of the molecules, on another bond or on a capping group may be faster. Most of that search ran on a quicker network that we taught to copy the potential, which then refined the lowest. All structures are closed shells, so no path by way of radicals, or of the solid's own electrons and holes, was searched.", "structures_and_vibrations": "B3LYP-D4 in PySCF, in a C-PCM continuum of water with SMD's radii (but at least 2 Å for metals), then converged the lowest candidates, followed each saddle downhill to both its ends by relaxations in short steps, and gave the vibrations, by differences of its forces. Its basis is def2-SVP on H to F, and def2-TZVP on heavier atoms without the main groups' f functions, with diffuse functions on N, chalcogens and halogens. Every structure, vibration and energy here is from DFT or beyond. ", "energies": "Final energies are single points by PySCF, in the def2-TZVPD basis with density fitting, in SMD's continuum of water at 25 °C, with SMD18's radii for Br and I and at least 2 Å for each metal. Elements past Kr have def2's scalar-relativistic core potentials, and there is no other relativity, no spin–orbit coupling and no counterpoise correction. The second continuum is C-PCM, with 1.2 times the van der Waals radii (1.32 Å for H, and at least 2.4 Å for metals) and no surface tensions. The values in a vacuum are on the same structures. There most ions with two or more negative charges don't bind their last electrons, which only the basis holds in. CCSD(T) is a composite estimate of its basis limit in a vacuum, with ωB97M-V's solvation energy added: Hartree–Fock in quadruple zeta, MP2's correlation extrapolated from triple and quadruple zeta (both by PySCF), and Psi4's DLPNO-CCSD(T) less its local MP2 in triple zeta, with its normal cut-offs, but for a tight one on pairs and looser ones on triples. The bases are jun-cc-pV(n+d)Z for H, B to F and Al to Cl, cc-pwCVnZ for the d block, and aug-cc-pwCVnZ less its highest diffuse shell for the heavier p block, with core potentials from Cu on. The d block's outer cores and the heavier p block's d shells are correlated, and other cores are frozen. On 14 small reactions of ours, the local approximation was 0.014 eV (0.6% of their mean size) from canonical CCSD(T) on average, and at most 0.04 eV (3%), and bound every complex a little too weakly.", "charges_and_bond_orders": "Charges, Wiberg's bond orders (both in intrinsic atomic orbitals) and frontier levels are ωB97M-V's in SMD. Atoms are numbered by their lines in that point's own structure, and angles are in degrees.", "free_energies": "A free energy adds to each method's energy the zero-point and thermal terms of a rigid rotor and harmonic oscillator, with Grimme's free-rotor entropy for soft modes, at 1 mol/L. Each state is the lowest arrangement that was found for it, with no symmetry number or entropy of conformers, so values are for one bond. Changes of conformer and of hydrogen bonds, the moves of protons away from an intermediate's centre or within the reactants' and products' complexes, and a metal's uptake of water are all taken to be fast.", "barriers_and_rates": "The barrier is the largest rise in free energy along the path, from the separate reactants, their complex, or any intermediate that is reached before that rise's top. B3LYP-D4, with estimated thermal terms, judges which minima off the path are so reached. But where such a minimum seemed deep enough to raise the barrier, and its way in lay within about 30 kJ/mol of that top, ωB97M-V at 25 °C settles it for all methods. Every method's barrier is along the path that is lowest by ωB97M-V, which needn't be its own lowest. Rates are Eyring's, with no tunnelling or recrossing. The continuum is that of pure water at 25 °C at every temperature, which is a rough stand-in for a hot or concentrated bath, and its own entropy is counted in the energy. Bringing molecules together costs a gas's entropy here, so a barrier from the separate reactants probably grows too fast with temperature, by roughly 15 kJ/mol in 100 K, and these rates give no reliable activation energy."}, "known_errors": "These calculations missed their check against measurements, in every method. On 31 measured rates of molecules in water, ωB97M-V's barriers are 13 kJ/mol (17%) off on average, which is over a hundredfold in rate. It orders 49 of 53 clearly different pairs of molecules' rates rightly, but its differences are about as far off as the measured ones are large. Against 19 etch rates of Si, Ge and their compounds, each taken as one site's barrier, it's 27 kJ/mol (30%) off, and orders only 16 of 21 clear pairs rightly, so it doesn't predict selectivities. Its 22 activation energies are 30 kJ/mol (51%) too low on average. No molecule tested an oxidation, fluoride's attack on Si, or any bond of Si or Ge but Si–O, and nothing tested HfO₂, ZrO₂, a low-k film or any III–V compound but AlN. For bonds of Ge, ωB97M-V rightly makes SiGe slower than Si in TMAH, but with a barrier 40 kJ/mol (46%) too high. That of Ge in H₂O₂ is 57 (83%) too high, which wrongly makes it slower than Si there, though it really etches far faster. In our oxidations by peroxides, ωB97M-V is on average 14 kJ/mol (about 12% of the barrier) above CCSD(T) at 100 highest saddles whose O–O is over 1.7 Å, by up to 49, but on average level with it at 292 shorter ones. So a barrier with a long O–O is probably too high, and its choice between two mechanisms with unlike O–O lengths is unreliable. The products' complex is the lowest oxidised form that was found, which may lie further steps beyond the last saddle. In our own tests, three new searches in place of the one, with an earlier and less thorough way of following them up, moved 102 barriers by 4 kJ/mol (6%) on average, 13 of them by over 10, and by at most 26. Converging and vibrating the structures again in a triple-zeta basis on every atom moved 21 smaller cases' barriers by 1.2 kJ/mol (1.4%) on average, and by at most 4. The forces leave out the grid's response. Adding it, on a finer grid, moved 34 structures' free energies by 0.3 kJ/mol on average (0.4% of a typical barrier), and by at most 3.", "separate_reactants": {"about": "The zero of every level is the cluster alone at 1 mol/L, and the etchant together with its waters at 1 mol/L, each in the continuum.", "cluster": {"centre": "Ge2", "centre's_charge": 1.15, "centre's_neighbours": [{"atoms": "Ge2–H5", "group": "H, which leaves", "length_ang": 1.532, "bond_order": 0.91, "charge": -0.08}, {"atoms": "Ge2–F1", "group": "F", "length_ang": 1.792, "bond_order": 0.61, "charge": -0.59, "hydrogen_bonds_accepted": 0, "angle_from_the_leaving_atom": 105}, {"atoms": "Ge2–F3", "group": "F", "length_ang": 1.792, "bond_order": 0.61, "charge": -0.59, "hydrogen_bonds_accepted": 0, "angle_from_the_leaving_atom": 105}, {"atoms": "Ge2–Si4", "group": "SiH₃", "length_ang": 2.399, "bond_order": 0.94, "charge": 0.45, "angle_from_the_leaving_atom": 128}], "highest_filled_eV": -10.631, "lowest_empty_eV": 1.048}, "etchant_with_its_waters": {"molecules": "C₂H₄O₃ + 3 H₂O", "highest_filled_eV": -11.032}}, "mechanism": "oxidation in several steps", "lowest_path_found": [{"point": "the reactants' complex", "molecules": "C₂H₄O₃ + GeSiH₄F₂ + 3 H₂O", "free_energy_at_25_C_kJ_per_mol": {"ωB97M-V": 20.4, "PBE0-D3(BJ)": 24.6, "r²SCAN-D4": 20.9, "LC-ωPBE-D3(BJ)": 23.6, "ωB97M-V in C-PCM": 28.1}, "energy_without_thermal_terms_by_ωB97M-V_kJ_per_mol": -34.9, "centre": "Ge2", "centre's_charge": 1.1, "centre's_neighbours": [{"atoms": "Ge2–H5", "group": "H, which leaves", "length_ang": 1.526, "bond_order": 0.92, "charge": -0.08}, {"atoms": "Ge2–F1", "group": "F", "length_ang": 1.803, "bond_order": 0.58, "charge": -0.56, "hydrogen_bonds_accepted": 1, "angle_from_the_leaving_atom": 107}, {"atoms": "Ge2–F3", "group": "F", "length_ang": 1.816, "bond_order": 0.57, "charge": -0.61, "hydrogen_bonds_accepted": 0, "angle_from_the_leaving_atom": 101}, {"atoms": "Ge2–Si4", "group": "SiH₃", "length_ang": 2.392, "bond_order": 0.94, "charge": 0.46, "angle_from_the_leaving_atom": 132}], "imaginary_modes_counted_as_real_per_cm": ["25i"]}, {"point": "saddle 1", "what": "Between the two ends of its descents, Ge2–O6 forms and H24 moves from O6 to O12.", "unstable_mode_per_cm": "461i", "that_mode_mostly_changes": ["O12–H24", "O6–H24"], "free_energy_at_25_C_kJ_per_mol": {"ωB97M-V": 28.2, "PBE0-D3(BJ)": 27.9, "r²SCAN-D4": 18.2, "LC-ωPBE-D3(BJ)": 30.6, "ωB97M-V in C-PCM": 32.9}, "energy_without_thermal_terms_by_ωB97M-V_kJ_per_mol": -19.0, "note": "By ωB97M-V, with the thermal terms, it lies under a neighbouring minimum, and so is no barrier from that side.", "centre": "Ge2", "centre's_charge": 1.09, "centre's_neighbours": [{"atoms": "Ge2–H5", "group": "H, which leaves", "length_ang": 1.53, "bond_order": 0.9, "charge": -0.09}, {"atoms": "Ge2–F1", "group": "F", "length_ang": 1.852, "bond_order": 0.51, "charge": -0.65, "hydrogen_bonds_accepted": 0, "angle_from_the_leaving_atom": 97}, {"atoms": "Ge2–F3", "group": "F", "length_ang": 1.815, "bond_order": 0.57, "charge": -0.58, "hydrogen_bonds_accepted": 1, "angle_from_the_leaving_atom": 110}, {"atoms": "Ge2–Si4", "group": "SiH₃", "length_ang": 2.395, "bond_order": 0.94, "charge": 0.44, "angle_from_the_leaving_atom": 135}, {"atoms": "Ge2–O6", "group": "OH(O)", "length_ang": 2.258, "bond_order": 0.26, "charge": -0.43, "hydrogen_bonds_accepted": 0, "angle_from_the_leaving_atom": 80}], "other_changing_bonds": [{"atoms": "O6–H24", "length_ang": 1.206, "bond_order": 0.42}, {"atoms": "O12–H24", "length_ang": 1.21, "bond_order": 0.42}], "other_imaginary_modes_counted_as_real_per_cm": ["20i"]}, {"point": "intermediate 1", "what": "an adduct", "molecules": "GeSiC₂H₇O₃F₂⁻ + H₃O⁺ + 2 H₂O", "free_energy_at_25_C_kJ_per_mol": {"ωB97M-V": 37.9, "PBE0-D3(BJ)": 36.8, "r²SCAN-D4": 26.1, "LC-ωPBE-D3(BJ)": 40.7, "ωB97M-V in C-PCM": 45.9}, "energy_without_thermal_terms_by_ωB97M-V_kJ_per_mol": -19.9, "centre": "Ge2", "centre's_charge": 1.09, "centre's_neighbours": [{"atoms": "Ge2–H5", "group": "H, which leaves", "length_ang": 1.533, "bond_order": 0.9, "charge": -0.1}, {"atoms": "Ge2–F1", "group": "F", "length_ang": 1.883, "bond_order": 0.47, "charge": -0.67, "hydrogen_bonds_accepted": 0, "angle_from_the_leaving_atom": 94}, {"atoms": "Ge2–F3", "group": "F", "length_ang": 1.826, "bond_order": 0.55, "charge": -0.58, "hydrogen_bonds_accepted": 1, "angle_from_the_leaving_atom": 112}, {"atoms": "Ge2–Si4", "group": "SiH₃", "length_ang": 2.395, "bond_order": 0.94, "charge": 0.42, "angle_from_the_leaving_atom": 135}, {"atoms": "Ge2–O6", "group": "O(O)", "length_ang": 2.102, "bond_order": 0.37, "charge": -0.48, "hydrogen_bonds_accepted": 1, "angle_from_the_leaving_atom": 83}]}, {"point": "saddle 2", "what": "Between the two ends of its descents, H5–O6 forms, Ge2–H5 breaks, O6–O7 breaks and H25 moves from O13 to O10.", "unstable_mode_per_cm": "807i", "that_mode_mostly_changes": ["H5–O6"], "free_energy_at_25_C_kJ_per_mol": {"ωB97M-V": 131.5, "PBE0-D3(BJ)": 115.2, "r²SCAN-D4": 79.6, "LC-ωPBE-D3(BJ)": 151.8, "ωB97M-V in C-PCM": 137.3}, "energy_without_thermal_terms_by_ωB97M-V_kJ_per_mol": 79.0, "centre": "Ge2", "centre's_charge": 1.19, "centre's_neighbours": [{"atoms": "Ge2–H5", "group": "H, which leaves", "length_ang": 1.634, "bond_order": 0.58, "charge": -0.01}, {"atoms": "Ge2–F1", "group": "F", "length_ang": 1.807, "bond_order": 0.58, "charge": -0.61, "hydrogen_bonds_accepted": 0, "angle_from_the_leaving_atom": 112}, {"atoms": "Ge2–F3", "group": "F", "length_ang": 1.851, "bond_order": 0.51, "charge": -0.64, "hydrogen_bonds_accepted": 0, "angle_from_the_leaving_atom": 92}, {"atoms": "Ge2–Si4", "group": "SiH₃", "length_ang": 2.394, "bond_order": 0.92, "charge": 0.42, "angle_from_the_leaving_atom": 137}, {"atoms": "Ge2–O6", "group": "O(O)", "length_ang": 1.934, "bond_order": 0.54, "charge": -0.53, "hydrogen_bonds_accepted": 1, "angle_from_the_leaving_atom": 53}], "other_changing_bonds": [{"atoms": "H5–O6", "length_ang": 1.606, "bond_order": 0.27}, {"atoms": "O6–O7", "length_ang": 1.749, "bond_order": 0.57}, {"atoms": "O10–H25", "length_ang": 1.523, "bond_order": 0.18}, {"atoms": "O13–H25", "length_ang": 1.029, "bond_order": 0.64}]}, {"point": "the products' complex", "molecules": "GeSiH₄OF₂ + C₂H₄O₂ + 3 H₂O", "free_energy_at_25_C_kJ_per_mol": {"ωB97M-V": -368.1, "PBE0-D3(BJ)": -362.7, "r²SCAN-D4": -363.9, "LC-ωPBE-D3(BJ)": -368.0, "ωB97M-V in C-PCM": -367.9}, "energy_without_thermal_terms_by_ωB97M-V_kJ_per_mol": -434.3, "centre": "Ge2", "centre's_charge": 1.41, "centre's_neighbours": [{"atoms": "Ge2–H5", "group": "H(O), which leaves", "length_ang": 3.224, "bond_order": 0, "charge": 0.42}, {"atoms": "Ge2–F1", "group": "F", "length_ang": 1.776, "bond_order": 0.62, "charge": -0.58, "hydrogen_bonds_accepted": 0}, {"atoms": "Ge2–F3", "group": "F", "length_ang": 1.801, "bond_order": 0.58, "charge": -0.6, "hydrogen_bonds_accepted": 0}, {"atoms": "Ge2–Si4", "group": "SiH₃", "length_ang": 2.392, "bond_order": 0.91, "charge": 0.47}, {"atoms": "Ge2–O13", "group": "OH", "length_ang": 1.778, "bond_order": 0.78, "charge": -0.83, "hydrogen_bonds_accepted": 1}]}], "barrier": {"at_25_C_kJ_per_mol": {"ωB97M-V": 131.5, "PBE0-D3(BJ)": 115.2, "r²SCAN-D4": 79.6, "LC-ωPBE-D3(BJ)": 151.8, "ωB97M-V in C-PCM": 137.3}, "range_over_the_methods_kJ_per_mol": 72.2, "that_range_as_percent_of_ωB97M-V's_barrier": 55, "by_ωB97M-V_it_runs": "from the separate reactants to saddle 2", "its_parts_by_ωB97M-V_kJ_per_mol": {"energy_in_a_vacuum": 119.8, "the_continuum": -40.8, "zero_point_energy": -1.3, "thermal_enthalpy": 0.5, "minus_T_times_entropy": 53.2}, "the_same_rise_by_the_structures'_B3LYP-D4_kJ_per_mol": 107.2}, "rates": [{"celsius": 25, "barrier_by_ωB97M-V_kJ_per_mol": 131.5, "log10_of_the_rate_per_second_with_1_mol_per_L_of_etchant": {"ωB97M-V": -10.2, "PBE0-D3(BJ)": -7.4, "r²SCAN-D4": -1.2, "LC-ωPBE-D3(BJ)": -13.8, "ωB97M-V in C-PCM": -11.3}, "log10_of_the_dilute_rate_constant_from_the_separate_reactants_by_ωB97M-V_L_per_mol_s": -10.2}, {"celsius": 80, "barrier_by_ωB97M-V_kJ_per_mol": 141.6, "log10_of_the_rate_per_second_with_1_mol_per_L_of_etchant": {"ωB97M-V": -8.1, "PBE0-D3(BJ)": -5.7, "r²SCAN-D4": -0.4, "LC-ωPBE-D3(BJ)": -11.1, "ωB97M-V in C-PCM": -8.9}}], "another_path": {"mechanism": "oxidation in several steps", "points": ["the reactants' complex", {"point": "held point 1", "what": "No lower saddle was found for this part, in which Ge2–O11 forms. In its place this is the structure relaxed with Ge2–O11 held apart, from which DFT falls to the bonded side when it's let go.", "force_left_on_that_bond_eV_per_ang": 0.1, "free_energy_at_25_C_kJ_per_mol": {"ωB97M-V": 20.5, "PBE0-D3(BJ)": 26.6, "r²SCAN-D4": 24.1, "LC-ωPBE-D3(BJ)": 23.0, "ωB97M-V in C-PCM": 29.1}, "energy_without_thermal_terms_by_ωB97M-V_kJ_per_mol": -29.4, "centre": "Ge2", "centre's_charge": 1.1, "centre's_neighbours": [{"atoms": "Ge2–H5", "group": "H, which leaves", "length_ang": 1.528, "bond_order": 0.92, "charge": -0.07}, {"atoms": "Ge2–F1", "group": "F", "length_ang": 1.798, "bond_order": 0.61, "charge": -0.6, "hydrogen_bonds_accepted": 0, "angle_from_the_leaving_atom": 104}, {"atoms": "Ge2–F3", "group": "F", "length_ang": 1.811, "bond_order": 0.58, "charge": -0.57, "hydrogen_bonds_accepted": 1, "angle_from_the_leaving_atom": 104}, {"atoms": "Ge2–Si4", "group": "SiH₃", "length_ang": 2.4, "bond_order": 0.94, "charge": 0.46, "angle_from_the_leaving_atom": 131}, {"atoms": "Ge2–O11", "group": "OH₂", "length_ang": 3.457, "bond_order": 0, "charge": -0.83, "hydrogen_bonds_accepted": 0, "angle_from_the_leaving_atom": 71}]}, {"point": "intermediate 2", "what": "an adduct", "molecules": "GeSiH₆OF₂ + C₂H₄O₃ + 2 H₂O", "free_energy_at_25_C_kJ_per_mol": {"ωB97M-V": 17.8, "PBE0-D3(BJ)": 21.1, "r²SCAN-D4": 17.6, "LC-ωPBE-D3(BJ)": 20.2, "ωB97M-V in C-PCM": 23.8}, "energy_without_thermal_terms_by_ωB97M-V_kJ_per_mol": -41.8, "centre": "Ge2", "centre's_charge": 1.09, "centre's_neighbours": [{"atoms": "Ge2–H5", "group": "H, which leaves", "length_ang": 1.526, "bond_order": 0.91, "charge": -0.09}, {"atoms": "Ge2–F1", "group": "F", "length_ang": 1.796, "bond_order": 0.6, "charge": -0.59, "hydrogen_bonds_accepted": 0, "angle_from_the_leaving_atom": 109}, {"atoms": "Ge2–F3", "group": "F", "length_ang": 1.884, "bond_order": 0.47, "charge": -0.61, "hydrogen_bonds_accepted": 1, "angle_from_the_leaving_atom": 96}, {"atoms": "Ge2–Si4", "group": "SiH₃", "length_ang": 2.389, "bond_order": 0.94, "charge": 0.45, "angle_from_the_leaving_atom": 135}, {"atoms": "Ge2–O11", "group": "OH₂", "length_ang": 2.294, "bond_order": 0.25, "charge": -0.74, "hydrogen_bonds_accepted": 0, "angle_from_the_leaving_atom": 86}]}, {"point": "saddle 3", "what": "Between the two ends of its descents, Ge2–O6 forms, H5–O7 forms, Ge2–H5 breaks and O6–O7 breaks.", "unstable_mode_per_cm": "789i", "that_mode_mostly_changes": ["Ge2–H5", "O6–O7"], "free_energy_at_25_C_kJ_per_mol": {"ωB97M-V": 136.2, "PBE0-D3(BJ)": 104.8, "r²SCAN-D4": 60.0, "LC-ωPBE-D3(BJ)": 160.4, "ωB97M-V in C-PCM": 139.3}, "energy_without_thermal_terms_by_ωB97M-V_kJ_per_mol": 89.7, "centre": "Ge2", "centre's_charge": 1.14, "centre's_neighbours": [{"atoms": "Ge2–H5", "group": "H, which leaves", "length_ang": 1.639, "bond_order": 0.6, "charge": 0.02}, {"atoms": "Ge2–F1", "group": "F", "length_ang": 1.788, "bond_order": 0.61, "charge": -0.58, "hydrogen_bonds_accepted": 0, "angle_from_the_leaving_atom": 110}, {"atoms": "Ge2–F3", "group": "F", "length_ang": 1.867, "bond_order": 0.5, "charge": -0.6, "hydrogen_bonds_accepted": 1, "angle_from_the_leaving_atom": 95}, {"atoms": "Ge2–Si4", "group": "SiH₃", "length_ang": 2.405, "bond_order": 0.91, "charge": 0.47, "angle_from_the_leaving_atom": 129}, {"atoms": "Ge2–O6", "group": "OH(O)", "length_ang": 2.957, "bond_order": 0.11, "charge": -0.44, "hydrogen_bonds_accepted": 0, "angle_from_the_leaving_atom": 6}, {"atoms": "Ge2–O11", "group": "OH₂", "length_ang": 2.228, "bond_order": 0.28, "charge": -0.73, "hydrogen_bonds_accepted": 0, "angle_from_the_leaving_atom": 82}], "other_changing_bonds": [{"atoms": "O6–O7", "length_ang": 1.754, "bond_order": 0.6}]}, "the products' complex"], "barrier_at_25_C_kJ_per_mol": {"ωB97M-V": 136.2, "PBE0-D3(BJ)": 104.8, "r²SCAN-D4": 60.0, "LC-ωPBE-D3(BJ)": 160.4, "ωB97M-V in C-PCM": 139.3}}, "net_reaction": {"about": "That bond's reaction with the neutral reagent, between separate molecules in the continuum with no explicit water, each at 1 mol/L but for water, which is pure. The path's own products may differ from these, as by taking up water. Against eight measured equilibria, ωB97M-V's net reactions are 28 kJ/mol (109%) too favourable for the four in which HF replaces a borate's OH, and 6 (47%) off on average for the rest.", "smiles": "CC(=O)OO + [F][GeH]([F])[SiH3] >> CC(=O)O + [OH][Ge]([F])([F])[SiH3]", "free_energy_at_25_C_kJ_per_mol": {"ωB97M-V": -385.2, "PBE0-D3(BJ)": -378.0, "r²SCAN-D4": -374.9, "LC-ωPBE-D3(BJ)": -386.3, "CCSD(T)": -394.0, "ωB97M-V in C-PCM": -380.6}, "energy_without_thermal_terms_by_ωB97M-V_kJ_per_mol": -392.2}, "other_saddles_or_held_points": {"about": "These are the structures' own B3LYP-D4 energies, with no thermal terms, above the reactants' complex. None is on the paths above.", "list": [{"between": ["the reactants' complex", "the products' complex"], "is_a_saddle": true, "energy_kJ_per_mol": 93.6, "changing_bonds_ang": ["Ge–H 1.64", "Ge–O 1.95", "Ge–O 3.13", "H–O 1.61", "O–O 1.74", "O–H 1.02"]}]}, "starts_in_the_search": 6899, "series": ["Ge–H, with F or SiH₃ on the centre, in which what changes is the number of SiH₃ groups on the centre", "Ge(SiH₃)–H, with H or F on the centre, in which what changes is the number of F groups on the centre", "Ge(SiH₃)F₂–H with each etchant"], "structures_ang": {"the separate cluster": ["F -2.261 0.226 0.529", "Ge -0.647 0.895 0.132", "F -0.197 1.539 1.743", "Si 0.812 -0.946 -0.356", "H -0.934 2.135 -0.721", "H 2.183 -0.404 -0.483", "H 0.347 -1.556 -1.623", "H 0.698 -1.888 0.780"], "the reactants' complex": ["F 1.167 -0.484 -0.166", "Ge 1.857 1.004 0.582", "F 3.587 0.510 0.341", "Si 1.516 0.956 2.949", "H 1.716 2.125 -0.444", "O -1.416 1.534 -1.833", "O -1.224 0.139 -2.081", "C -0.087 -0.129 -2.774", "C 0.015 -1.600 -3.047", "O 0.696 0.723 -3.131", "O -0.699 1.586 0.711", "O -0.787 -2.269 0.628", "O -2.264 -0.286 1.783", "H 0.541 -0.122 3.225", "H 2.816 0.677 3.604", "H 0.989 2.277 3.359", "H -0.068 -1.696 0.296", "H 1.046 -1.922 -2.849", "H -0.200 -1.763 -4.115", "H -0.691 -2.182 -2.443", "H -1.149 1.597 -0.863", "H -0.884 2.453 1.106", "H -1.791 -1.075 1.413", "H -1.208 -2.625 -0.169", "H -2.174 -0.364 2.745", "H -1.305 0.936 1.172"], "saddle 1": ["F 2.372 1.650 3.379", "Ge 1.443 1.336 1.808", "F 1.540 -0.458 2.067", "Si -0.676 2.236 2.472", "H 2.540 1.779 0.839", "O 0.468 0.773 -0.150", "O -0.737 0.064 0.158", "C -1.694 0.183 -0.789", "C -2.963 -0.468 -0.331", "O -1.520 0.753 -1.847", "O -0.007 -1.165 -3.495", "O 1.748 -0.744 -1.528", "O 1.998 -2.589 0.363", "H -0.412 3.328 3.438", "H -1.402 2.753 1.291", "H -1.440 1.150 3.129", "H 2.884 -2.959 0.500", "H -3.405 -1.018 -1.173", "H -3.660 0.333 -0.036", "H -2.798 -1.133 0.526", "H -0.624 -0.459 -3.227", "H 0.303 -0.909 -4.378", "H 1.882 -1.547 -0.947", "H 1.110 0.021 -0.841", "H 1.890 -1.914 1.065", "H 1.158 -0.997 -2.294"], "intermediate 1": ["F 2.300 1.701 3.314", "Ge 1.347 1.381 1.722", "F 1.488 -0.410 2.052", "Si -0.716 2.314 2.505", "H 2.474 1.875 0.808", "O 0.461 0.838 -0.105", "O -0.768 0.161 0.194", "C -1.663 0.186 -0.809", "C -2.939 -0.485 -0.399", "O -1.439 0.684 -1.897", "O 0.042 -1.339 -3.373", "O 1.765 -0.787 -1.522", "O 2.013 -2.506 0.377", "H -0.404 3.428 3.433", "H -1.523 2.815 1.369", "H -1.456 1.255 3.233", "H 2.909 -2.848 0.526", "H -2.890 -0.882 0.622", "H -3.148 -1.298 -1.111", "H -3.753 0.252 -0.476", "H -0.605 -0.638 -3.162", "H 0.347 -1.144 -4.274", "H 1.906 -1.565 -0.875", "H 1.241 -0.079 -0.957", "H 1.869 -1.836 1.081", "H 1.141 -1.072 -2.276"], "saddle 2": ["F 0.432 3.376 -0.602", "Ge 1.085 1.829 0.068", "F 2.676 2.630 0.570", "Si -0.003 1.439 2.165", "H 1.822 0.929 -1.078", "O 0.242 0.721 -1.273", "O -1.478 0.521 -1.523", "C -2.055 -0.209 -0.630", "C -3.564 -0.215 -0.711", "O -1.474 -0.851 0.265", "O 2.647 -0.619 1.298", "O 1.196 -1.652 -2.339", "O 0.785 -2.023 0.166", "H 0.183 0.042 2.605", "H 0.604 2.375 3.142", "H -1.439 1.757 1.982", "H 1.004 -2.012 -0.835", "H -3.929 0.233 -1.643", "H -3.946 0.365 0.144", "H -3.927 -1.248 -0.611", "H 2.796 -0.829 2.234", "H 3.511 -0.733 0.870", "H 0.839 -0.743 -2.214", "H 0.563 -2.107 -2.917", "H -0.088 -1.482 0.233", "H 1.520 -1.494 0.632"], "the products' complex": ["F 1.212 1.860 -1.581", "Ge 0.214 0.495 -2.125", "F -0.520 1.363 -3.521", "Si 1.307 -1.462 -2.958", "H 2.352 -0.482 0.081", "O 1.389 -0.577 0.028", "O 0.482 1.026 2.016", "C -0.354 1.929 2.034", "C -0.499 2.894 3.173", "O -1.205 2.140 1.049", "O 0.228 -2.973 0.681", "O -2.066 -1.864 -0.284", "O -1.161 0.519 -0.997", "H 0.626 -2.614 -2.334", "H 2.726 -1.356 -2.558", "H 1.148 -1.459 -4.428", "H -1.107 1.476 0.290", "H -1.530 2.857 3.557", "H -0.322 3.917 2.806", "H 0.211 2.656 3.974", "H 0.557 -3.672 0.096", "H 0.760 -2.173 0.452", "H -1.287 -2.343 0.100", "H -2.701 -1.783 0.444", "H -1.490 -0.393 -0.725", "H 1.029 0.021 0.732"], "held point 1": ["F -1.074 3.401 0.390", "Ge -0.530 1.704 0.150", "F -1.541 0.953 1.451", "Si 1.774 1.584 0.811", "H -1.231 1.282 -1.141", "O 0.494 -2.455 1.972", "O -0.605 -2.651 1.078", "C -0.552 -1.873 -0.020", "C -1.702 -2.146 -0.935", "O 0.325 -1.048 -0.207", "O 1.432 2.639 -2.539", "O -0.505 -0.579 3.498", "O 0.883 -0.081 -2.816", "H 2.551 0.887 -0.231", "H 2.236 2.980 0.987", "H 1.808 0.856 2.099", "H 0.120 -1.753 2.604", "H -2.334 -2.966 -0.575", "H -1.302 -2.379 -1.933", "H -2.293 -1.220 -1.015", "H 0.634 3.091 -2.851", "H 1.231 1.680 -2.649", "H -0.933 0.020 2.854", "H -1.223 -0.899 4.066", "H 1.666 -0.569 -3.112", "H 0.671 -0.457 -1.936"], "intermediate 2": ["F -0.737 3.564 0.243", "Ge -0.321 1.817 0.260", "F -0.987 1.648 2.014", "Si 1.972 1.396 0.779", "H -1.438 1.025 -0.414", "O 0.327 -2.354 1.881", "O -0.736 -2.455 0.930", "C -0.435 -1.909 -0.265", "C -1.564 -2.080 -1.232", "O 0.622 -1.352 -0.495", "O 0.396 2.314 -1.861", "O -0.597 -0.541 3.509", "O 0.943 -0.067 -2.934", "H 2.692 0.908 -0.415", "H 2.532 2.699 1.217", "H 2.036 0.419 1.889", "H -0.042 -1.656 2.521", "H -1.181 -2.600 -2.123", "H -1.899 -1.078 -1.539", "H -2.401 -2.639 -0.797", "H -0.299 2.750 -2.381", "H 0.609 1.465 -2.347", "H -0.776 0.275 2.987", "H -1.453 -0.796 3.888", "H 1.869 -0.154 -3.208", "H 0.869 -0.597 -2.107"], "saddle 3": ["F -0.407 3.237 1.051", "Ge 0.816 1.934 1.010", "F 0.603 1.620 2.838", "Si 3.124 2.598 0.892", "H 0.127 0.520 0.550", "O -0.640 -0.573 0.429", "O -1.606 -2.017 0.186", "C -1.670 -2.316 -1.079", "C -2.555 -3.518 -1.343", "O -1.105 -1.711 -1.990", "O 0.736 2.316 -1.184", "O -1.010 -0.574 3.064", "O 1.024 -0.028 -2.312", "H 3.752 1.754 -0.148", "H 3.123 4.027 0.507", "H 3.743 2.385 2.219", "H -0.813 -0.643 1.423", "H -2.864 -4.024 -0.421", "H -2.008 -4.215 -1.996", "H -3.447 -3.163 -1.883", "H -0.109 2.709 -1.458", "H 0.819 1.443 -1.684", "H -0.424 0.198 3.215", "H -0.576 -1.315 3.515", "H 0.247 -0.609 -2.124", "H 1.121 -0.036 -3.276"]}, "run_times": ["search by a learned potential (OrbMol-v2) plus a model of solvation (26 atoms): 708 s on 32 vCPUs (Intel Xeon).", "convergence of saddles, with the descents to their ends, by B3LYP-D4 in C-PCM water, in PySCF, 5 runs (26 atoms): 595 to 1,273 s each on 8 vCPUs (AMD EPYC, Intel Xeon).", "relaxation of the lowest candidates by B3LYP-D4 in C-PCM water, in PySCF, 4 runs (26 atoms): 458 to 898 s each on 8 vCPUs (AMD EPYC, Intel Xeon).", "vibrations by B3LYP-D4 in C-PCM water, in PySCF, 9 runs (18 to 26 atoms): 214 to 1,785 s each on 16 vCPUs (AMD EPYC, Intel Xeon).", "def2-TZVPD single points in PySCF, in four functionals in SMD water, and in ωB97M-V also in C-PCM and a vacuum, 9 runs (26 atoms): 465 to 788 s each on 8 vCPUs (AMD EPYC).", "search by a learned potential (OrbMol-v2) plus a model of solvation, 4 runs (8 to 9 atoms): 19 to 279 s each on 4 vCPUs (AMD EPYC).", "relaxation of the lowest candidates by B3LYP-D4 in C-PCM water, in PySCF, 5 runs (8 to 18 atoms): 30 to 246 s each on 4 vCPUs (AMD EPYC).", "vibrations by B3LYP-D4 in C-PCM water, in PySCF, 4 runs (8 to 9 atoms): 50 to 134 s each on 4 vCPUs (AMD EPYC, Intel Xeon).", "search by a learned potential (OrbMol-v2) plus a model of solvation (18 atoms): 634 s on 16 vCPUs (AMD EPYC).", "def2-TZVPD single points in PySCF, in four functionals in SMD water, and in ωB97M-V also in C-PCM and a vacuum, 5 runs (8 to 18 atoms): 44 to 325 s each on 4 vCPUs (AMD EPYC)."]}